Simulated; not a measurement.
{"formula": "Sr3La4Te8", "space_group": "C2/m", "property": "Bader charges", "method": {"name": "r²SCAN+rVV10, with Bader's analysis of the density", "program": "our DFT code", "known_error": "In our tests on over 100 crystals, our DFT code's and VASP's mean charges of an element differed by 0.01 e in the median, and by about 0.3 e at most, in perchlorates, where our DFT code's match a calculation with all the electrons."}, "notes": ["Sites are numbered by element in the order of the structure's list, and are given only where an element's atoms differ by 0.05 e or more.", "A Bader charge is not an oxidation state: in a salt it's usually smaller, and in an alloy it also counts how the atoms share the space.", "Our own script averages the atoms' charges, and gives any maximum of the density on a bond between two like atoms of a non-metal or metalloid to those atoms.", "Electrons between the atoms, as in an electride, count as an atom's unless the density has a maximum there.", "The values leave out spin–orbit coupling."], "structure": {"cell": {"a": 13.025, "b": 13.047, "c": 9.202, "beta": 134.72}, "sites": [["Sr", "2a", 0, 0, 0], ["Sr", "4e", 0.25, 0.25, 0], ["La", "2b", 0, 0.5, 0], ["La", "2d", 0, 0.5, 0.5], ["La", "4f", 0.25, 0.25, 0.5], ["Te", "4g", 0, 0.2512, 0], ["Te", "4h", 0, 0.2499, 0.5], ["Te", "4i", 0.2507, 0, 0.5038], ["Te", "4i", 0.2554, 0, 0.0043]], "relaxed_in": "r²SCAN+rVV10", "starting_structure": "a calculated one from the Alexandria database"}, "values": {"mean_charges_e": {"Sr": 1.44, "La": 1.65, "Te": -1.37}, "charges_of_unlike_sites_e": {"La1": 1.65, "La2": 1.69, "La3": 1.63, "Te1": -1.44, "Te2": -1.34, "Te3": -1.33, "Te4": -1.35}, "mean_basin_volumes_Å3": {"Sr": 20.0, "La": 24.6, "Te": 49.3}}, "ground_state": {"method": "r²SCAN+rVV10", "program": "our DFT code", "energy_above_hull_meV_per_atom": 44, "magnetic_order": "none"}, "run_times": {"this_property": ["Our DFT code, r²SCAN+rVV10 single point with Bader charges (15 atoms, 192 k-points): 63 s on 16 vCPUs (Intel Xeon)."]}}